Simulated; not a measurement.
{"material": "Ag₃Sn on 4H-SiC(000-1)", "family": "contacts to silicon carbide", "design": {"semiconductor": "4H-SiC", "face": "(000-1)", "contact": "Ag3Sn"}, "name": "Ag₃Sn on 4H-SiC(000-1)", "semiconductor": "4H-SiC", "semiconductor_face": "(000-1)", "contact": "Ag3Sn", "contact_structure": "relaxed from COD 9011118", "contact_space_group": "Pmmn", "spin": "none, so any magnetic order is left out", "terminating_element": null, "segregated_element": null, "method": "Periodic cells of alternating semiconductor and contact, each with two interfaces and its own orientation of the contact, which takes the strain. The learned potential PET-MAD chose each cell's endings and arrangement. Our DFT code then relaxed all but the semiconductor's middle in r²SCAN (PAW, 480 eV). A barrier joins r²SCAN's Fermi level to the bulk's HSE06 band edges through the electrostatic potential in that middle, with spin–orbit coupling in the valence edge. It is the named face's, and the interface energy is the mean of that face's and the opposite one's. The interface energy is against the bulk semiconductor and the strained contact, whose strain energy is the learned potential's, at the chemical potentials given, which are in the middle of any range that is left free, and against the pure element for any added atoms. That with no reservoir has each cell at the potentials that favour it least, of those that the two crystals allow. A relaxation has settled once its forces are under 0.12 eV/Å and the next step promises under 0.03 eV, or once they are under 0.35 eV/Å and two steps have gained under 0.03 eV.", "check_against_measurements": {"summary": "This method failed its comparison with measurements on such contacts. Against 8 published barriers of cleanly laid or reacted contacts on bare 6H-SiC, it was 0.39 eV off (root mean square), and 0.18 eV too high on average. Seven more, on oxygen-covered 3C-SiC, were 0.71 eV too low. Over all 15, the difference between two contacts was 0.51 eV off, which is worse than the 0.41 eV of predicting none, and had the right sign in only 12 of 23 pairs that differ by 0.2 eV or more. Most compounds, and interface energies, are unchecked. The calculated gaps are 0.11 to 0.14 eV under the measured ones in Hara's thesis (Kyoto University). So these values are this method's, and aren't known to be a real contact's.", "properties": {}}, "notes": ["with one cell, the barrier is that of the arrangement found, and another search could give a different one", "on this polar face the barrier is rough, as the potential's slope in the semiconductor's middle is followed in a straight line to the face", "every interface is clean and at 0 K; the search lets the outer 3 to 4 Å of each crystal mix, which for a reactive metal can take up most or all of the contact, as that may be only 11 Å thick", "the search is short and can miss the lowest arrangement, and the barriers have no image lowering or band bending", "the k-mesh is shifted to leave out the zone's centre, so states at a band's very edge aren't sampled; a negative barrier means that the Fermi level lies in the band, and its size is rough", "VASP supplied the band edges' small steps from the k-mesh to the true extrema, and the spin–orbit shift", "the search could add or remove outer atoms, so the element that meets the contact needn't be the one that usually ends this face"], "electron_barrier_eV": 2.65, "hole_barrier_eV": 0.49, "hse06_band_gap_eV": 3.14, "interface_energy_J_per_m2": 1.64, "interface_energy_with_no_reservoir_J_per_m2": 1.66, "values_are": "means over the cells", "cells_without_a_result": 0, "barrier_standard_error_eV": 0.27, "barrier_standard_error_is": "from the 0.27 eV by which such a contact's cells usually scatter", "chemical_potentials_against_the_elements_eV": {"Si": -0.36, "C": -0.36, "Ag": -0.01, "Sn": -0.03}, "cells": [{"contact_face": "(100)", "contact_strains_percent": [2.2, 2.1], "area_angstrom2": 32.8, "formula": "C36Ag19Si36Sn9", "electron_barrier_eV": 2.65, "hole_barrier_eV": 0.49, "interface_energy_J_per_m2": 1.64, "rough_electron_barrier_at_the_opposite_face_eV": 1.42, "k_mesh": [6, 4, 1], "largest_force_eV_per_angstrom": 0.076, "relaxation_settled": true, "thickest_mixed_layer_angstrom": 0.0, "contact_atoms": 28, "contact_atoms_over_3.6_angstrom_from_the_semiconductors": 20, "structure_from_the_learned_potential": {"lattice_angstrom": [[4.614, 2.664, 0.0], [-3.076, 5.327, 0.0], [0.069, -1.938, 39.736]], "species": ["Sn", "Ag", "Ag", "Ag", "Ag", "Ag", "Sn", "Sn", "Si", "Si", "Si", "Si", "C", "C", "C", "C", "Si", "Si", "Si", "Si", "C", "C", "C", "C", "Si", "Si", "Si", "Si", "C", "C", "C", "C", "Si", "Si", "Si", "Si", "C", "C", "C", "C", "Si", "Si", "Si", "Si", "C", "C", "C", "C", "Si", "Si", "Si", "Si", "C", "C", "C", "C", "Si", "Si", "Si", "Si", "C", "C", "C", "C", "Si", "Si", "Si", "Si", "C", "C", "C", "C", "Si", "Si", "Si", "Si", "C", "C", "C", "C", "Sn", "Sn", "Ag", "Ag", "Ag", "Ag", "Ag", "Sn", "Ag", "Ag", "Ag", "Sn", "Ag", "Ag", "Ag", "Sn", "Ag", "Ag", "Ag", "Sn"], "cartesian_positions_angstrom": [[-0.129, 3.647, -15.446], [1.458, 6.186, -15.36], [1.539, 0.997, -15.322], [3.077, 3.597, -15.336], [3.074, 5.333, -12.982], [0.014, 5.299, -12.976], [1.541, 2.747, -12.957], [-3.003, 5.212, -12.989], [-1.535, 2.671, -10.443], [0.006, 5.33, -10.442], [-3.074, 5.327, -10.342], [1.536, 2.668, -10.324], [-0.005, 3.558, -9.767], [1.54, 6.211, -9.77], [3.08, 3.562, -9.764], [-1.531, 6.214, -9.763], [-0.004, 3.558, -7.874], [1.538, 6.215, -7.876], [3.077, 3.559, -7.863], [-1.534, 6.216, -7.863], [0.002, 1.781, -7.254], [0.002, 7.107, -7.255], [-1.54, 4.442, -7.254], [1.536, 4.442, -7.255], [0.002, 7.104, -5.352], [0.0, 1.779, -5.352], [1.537, 4.442, -5.354], [-1.538, 4.44, -5.353], [1.539, 6.217, -4.723], [1.538, 0.889, -4.725], [3.075, 3.553, -4.725], [0.0, 3.554, -4.723], [1.538, 6.215, -2.832], [1.538, 0.888, -2.832], [3.076, 3.552, -2.832], [0.0, 3.552, -2.832], [3.076, 5.327, -2.209], [0.0, 5.327, -2.209], [0.0, 0.0, -2.209], [1.538, 2.664, -2.209], [3.076, 5.327, -0.315], [0.0, 5.327, -0.315], [0.0, 0.0, -0.315], [1.538, 2.664, -0.315], [1.538, 6.215, 0.315], [1.538, 0.888, 0.315], [3.076, 3.552, 0.315], [0.0, 3.552, 0.315], [1.538, 6.215, 2.203], [1.538, 0.888, 2.203], [3.076, 3.552, 2.203], [0.0, 3.552, 2.203], [0.0, 7.103, 2.826], [0.0, 1.776, 2.826], [1.538, 4.44, 2.826], [-1.538, 4.44, 2.826], [-0.001, 7.102, 4.73], [-0.0, 1.775, 4.73], [1.538, 4.439, 4.73], [-1.538, 4.439, 4.73], [1.537, 6.215, 5.352], [1.537, 0.886, 5.354], [3.075, 3.55, 5.353], [-0.0, 3.55, 5.354], [1.538, 6.216, 7.256], [0.002, 3.547, 7.258], [1.534, 0.885, 7.26], [3.074, 3.546, 7.26], [-1.54, 2.662, 7.863], [0.002, 5.324, 7.861], [-0.002, -0.004, 7.864], [1.536, 2.66, 7.863], [-0.023, 5.335, 9.779], [3.071, 5.298, 9.784], [-0.001, 0.024, 9.8], [1.563, 2.645, 9.797], [0.001, 3.545, 10.323], [1.535, 6.213, 10.338], [-1.537, 6.207, 10.368], [3.073, 3.549, 10.369], [0.046, 3.522, 12.533], [1.49, 6.305, 12.559], [1.504, 0.913, 12.614], [3.067, 3.517, 12.62], [-0.066, 7.027, 14.94], [1.601, 4.384, 14.943], [-1.436, 4.399, 14.95], [0.009, 1.593, 15.026], [0.047, 3.448, 17.272], [-1.475, 6.101, 17.357], [3.036, 3.401, 17.373], [1.544, 6.133, 17.279], [0.009, 6.953, 19.698], [-1.503, 4.344, 19.663], [1.518, 4.339, 19.638], [0.044, 1.687, 19.673], [0.019, 3.501, 21.983], [-1.504, 6.127, 22.064], [3.022, 3.4, 21.971], [1.577, 6.087, 22.049]]}, "structure_relaxed_in_r2scan": {"lattice_angstrom": [[4.614, 2.664, 0.0], [-3.076, 5.327, 0.0], [0.085, -1.954, 39.622]], "species": ["Sn", "Ag", "Ag", "Ag", "Ag", "Ag", "Sn", "Sn", "Si", "Si", "Si", "Si", "C", "C", "C", "C", "Si", "Si", "Si", "Si", "C", "C", "C", "C", "Si", "Si", "Si", "Si", "C", "C", "C", "C", "Si", "Si", "Si", "Si", "C", "C", "C", "C", "Si", "Si", "Si", "Si", "C", "C", "C", "C", "Si", "Si", "Si", "Si", "C", "C", "C", "C", "Si", "Si", "Si", "Si", "C", "C", "C", "C", "Si", "Si", "Si", "Si", "C", "C", "C", "C", "Si", "Si", "Si", "Si", "C", "C", "C", "C", "Sn", "Sn", "Ag", "Ag", "Ag", "Ag", "Ag", "Sn", "Ag", "Ag", "Ag", "Sn", "Ag", "Ag", "Ag", "Sn", "Ag", "Ag", "Ag", "Sn"], "cartesian_positions_angstrom": [[-0.14, 3.63, -15.372], [1.462, 6.212, -15.334], [1.546, 0.986, -15.312], [3.056, 3.591, -15.312], [3.088, 5.317, -12.964], [0.026, 5.335, -12.954], [1.527, 2.742, -12.967], [-2.953, 5.23, -13.003], [-1.534, 2.665, -10.453], [0.005, 5.332, -10.447], [-3.076, 5.322, -10.36], [1.53, 2.665, -10.331], [-0.006, 3.558, -9.777], [1.542, 6.21, -9.78], [3.076, 3.554, -9.779], [-1.537, 6.213, -9.772], [-0.006, 3.554, -7.878], [1.537, 6.21, -7.883], [3.075, 3.554, -7.872], [-1.537, 6.213, -7.869], [-0.003, 1.776, -7.257], [-0.0, 7.102, -7.257], [-1.543, 4.438, -7.256], [1.534, 4.437, -7.257], [-0.001, 7.102, -5.354], [-0.002, 1.775, -5.354], [1.536, 4.439, -5.354], [-1.54, 4.439, -5.353], [1.537, 6.215, -4.728], [1.537, 0.888, -4.728], [3.075, 3.551, -4.728], [-0.001, 3.551, -4.728], [1.538, 6.215, -2.832], [1.538, 0.888, -2.832], [3.076, 3.552, -2.832], [0.0, 3.552, -2.832], [3.076, 5.327, -2.209], [0.0, 5.327, -2.209], [0.0, 0.0, -2.209], [1.538, 2.664, -2.209], [3.076, 5.327, -0.315], [0.0, 5.327, -0.315], [0.0, 0.0, -0.315], [1.538, 2.664, -0.315], [1.538, 6.215, 0.315], [1.538, 0.888, 0.315], [3.076, 3.552, 0.315], [0.0, 3.552, 0.315], [1.538, 6.215, 2.203], [1.538, 0.888, 2.203], [3.076, 3.552, 2.203], [0.0, 3.552, 2.203], [0.0, 7.103, 2.826], [0.0, 1.776, 2.826], [1.538, 4.44, 2.826], [-1.538, 4.44, 2.826], [-0.0, 7.103, 4.729], [-0.0, 1.774, 4.729], [1.538, 4.439, 4.728], [-1.538, 4.439, 4.728], [1.539, 6.215, 5.358], [1.54, 0.887, 5.358], [3.076, 3.552, 5.359], [0.001, 3.551, 5.357], [1.54, 6.219, 7.254], [0.004, 3.55, 7.255], [1.538, 0.887, 7.256], [3.076, 3.55, 7.257], [-1.536, 2.666, 7.874], [0.006, 5.327, 7.874], [0.002, 0.001, 7.876], [1.539, 2.662, 7.874], [-0.014, 5.337, 9.782], [3.072, 5.306, 9.784], [-0.0, 0.023, 9.794], [1.561, 2.648, 9.794], [0.002, 3.545, 10.343], [1.537, 6.217, 10.361], [-1.536, 6.21, 10.372], [3.074, 3.552, 10.371], [0.036, 3.528, 12.536], [1.506, 6.344, 12.561], [1.517, 0.91, 12.595], [3.049, 3.553, 12.6], [-0.053, 7.022, 14.93], [1.567, 4.375, 14.934], [-1.445, 4.397, 14.937], [-0.026, 1.579, 14.951], [0.055, 3.42, 17.215], [-1.486, 6.104, 17.283], [3.065, 3.392, 17.351], [1.539, 6.108, 17.242], [0.021, 6.938, 19.642], [-1.511, 4.331, 19.615], [1.51, 4.351, 19.591], [0.088, 1.709, 19.624], [0.022, 3.476, 21.954], [-1.509, 6.128, 22.0], [3.029, 3.424, 21.9], [1.546, 6.096, 21.975]]}}], "run_times": ["structure search with the learned potential PET-MAD, 2 runs (100 to 140 atoms): 435 to 466 s each on 16 vCPUs (Intel Xeon).", "r²SCAN relaxation in our DFT code (100 atoms): 85 s on 16 vCPUs (AMD EPYC).", "r²SCAN single point in our DFT code (100 atoms): 274 s on 16 vCPUs (Intel Xeon)."]}